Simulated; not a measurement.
{"property": "XPS core-level shifts at a defect", "host": "α-Al₂O₃", "formula": "Al2O3", "space_group": "R-3c", "defect": "Ge on a site of Al next to an interstitial O", "symbol": "Ge_Al–O_i(-3)", "charge": -3, "series": ["Core-level shifts of Ge in α-Al₂O₃", "Core-level shifts of the host's atoms around a guest on a site of Al next to an interstitial O in α-Al₂O₃"], "method": "Every value is calculated by DFT, and not measured, in the plane-wave PAW program VASP 6.6.1. The cell has 190 sites, on a lattice from r²SCAN in our DFT code, with one mean-value k-point, a cutoff of 410 eV, a finer grid for the density than usual and the PAW files Al_GW, Ge_d_GW and O. The start is the lowest state of this charge in an earlier search of many sites, shapes and spins, in r²SCAN and HSE06. Its relaxation is in the meta-GGA r²SCAN, as a closed shell. That state's bonds, charges and core levels are used to choose at most three atoms, within 5.5 Å of the defect. On that structure, r²SCAN, the screened hybrid HSE06 and the GGA PBEsol give each one's binding energy as the difference of two total energies (ΔSCF), without and with a whole core hole. Its electron leaves the cell, the valence electrons relax, and the atoms and the other core electrons are held. The hole has no spin, and there is no spin–orbit coupling. Such an energy holds a constant of the PAW file, so only its shift is given, from a reference in the same supercell. Our own code aligns each cell with the perfect one by its far atoms' core levels, and takes out the potential of a charged defect's images, as Kumagai and Oba's point charges (Phys. Rev. B 89, 195205) in the crystal's calculated static permittivity. Bader charges are from critic2, with the smooth valence density summed in the whole density's basins, so they can differ from all-electron ones. The warm-ups start from neutral atoms' density, which in a charged cell draws a harmless warning from VASP's mixer (BRMIX).", "definitions": "A positive shift is to a higher binding energy. It's that between two peaks of one sample, with one Fermi level, in the limit of few defects. A defect that moves the Fermi level also moves all the peaks together, which isn't counted. A charged defect's own potential is counted, with no screening by free carriers or by a nearby defect of the other sign. The initial-state part is from the Kohn–Sham core level in the ground state, and the screening part is the rest, which is negative where the electrons screen the hole better than at the reference. The final state is the one that an SCF with a closed shell reached, and there are no satellites, widths or intensities. Few atoms lie beside a dilute defect, so a shift doesn't show that its peak could be seen. A small v is a vacancy.", "lab_check": "This method missed its lab check, whose mark was a mean miss of 25%. On 36 shifts of a host's atom with one or two known bonds changed, r²SCAN's mean miss was 0.63 eV, or 56% of the measured shifts' mean size (59% in HSE06 and 52% in PBEsol). Of the 34 that were measured at 0.3 eV or more, it gave 33 the right sign and 1 almost no shift, but it gave the smaller shift of Si–H in silicon the wrong sign. All are lines of O, C, Si, Ge or As, so no metal's line was checked, and none was measured at a lone defect in a bulk crystal. They are of the same bond at a surface, at an interface or in a film, where its strain, screening and charge differ. Our shift was too large in 13 of the 14 where our defect was charged (mostly O–H), and too small in 15 of the 22 where it was neutral. On 6 shifts between two forms of a guest, mostly in heavily doped or implanted samples, r²SCAN's mean miss was 2.55 eV (89%), with every sign right. Most of that miss is from two shifts in SiO₂ between forms of opposite charge, which it made about 2.5 times too large.", "known_error": "In our tests in r²SCAN, a cell about twice as large moved 35 shifts at 16 charged defects by a mean 0.02 eV (1.5% of their mean size) and at most 0.08, and 12 shifts at 6 neutral ones by a mean 0.04 eV (6%) and at most 0.15, at a deep defect in silicon. A cutoff of 600 eV with harder PAW files for the light elements moved 20 shifts by a mean 0.01 eV (0.7%). Like atoms' core levels in the perfect cells differ by up to 0.04 eV, and mostly by under 0.01, so a shift of under 0.1 eV means little. Searching 61 defects again, with three times the random moves, found a lower state at 7 of their 183 stable charges (4%).", "notes": ["In our tests on a few gas molecules, the frozen core of this PAW file for Al put two Al 2p shifts a mean 0.15 eV (12%) off all-electron ΔSCF's in PySCF."], "lines": [{"line": "Ge 2p", "atom": "Ge3", "which": "the defect's own Ge", "neighbours_in_r²SCAN": "7 O at 1.98 to 2.54 Å", "Bader_charge_in_r²SCAN_e": 1.35, "against": "the line of Ge_Al(+1) in the same crystal", "shift_eV": {"r²SCAN": -4.2, "HSE06": -4.14, "PBEsol": -3.99}, "agreement_between_methods": "The three methods agree on the sign. They span 0.21 eV, or 5% of their mean size.", "parts_in_r²SCAN_eV": {"initial_state": -4.06, "screening": -0.14}, "alignment_and_images_included_in_r²SCAN_eV": -1.2, "reference_sites_in_r²SCAN": [{"neighbours": "6 O at 1.85 to 1.96 Å", "Bader_charge_e": 2.52}]}, {"line": "O 1s", "atom": "O1", "which": "part of the defect itself, on no site of O's own or sharing one", "neighbours_in_r²SCAN": "4 Al at 1.88 to 1.92 Å and 4 O at 2.12 to 2.44 Å", "Bader_charge_in_r²SCAN_e": -1.66, "against": "the line of O in the perfect crystal", "shift_eV": {"r²SCAN": -2.5, "HSE06": -2.47, "PBEsol": -2.41}, "agreement_between_methods": "The three methods agree on the sign. They span 0.09 eV, or 4% of their mean size.", "parts_in_r²SCAN_eV": {"initial_state": -2.45, "screening": -0.05}, "alignment_and_images_included_in_r²SCAN_eV": -0.87, "reference_sites_in_r²SCAN": [{"neighbours": "4 Al at 1.86 to 1.97 Å", "Bader_charge_e": -1.68}]}, {"line": "Al 2p", "atom": "Al8", "which": "the Al whose bonds the defect changes most, or one of several such, which is on or near a site of its own, 1.9 Å from the nearest part of the defect", "neighbours_in_r²SCAN": "7 O at 1.83 to 2.35 Å", "Bader_charge_in_r²SCAN_e": 2.52, "against": "the line of Al in the perfect crystal", "shift_eV": {"r²SCAN": -0.86, "HSE06": -0.83, "PBEsol": -0.88}, "agreement_between_methods": "The three methods agree on the sign. They span 0.05 eV, or 6% of their mean size.", "parts_in_r²SCAN_eV": {"initial_state": -0.79, "screening": -0.07}, "alignment_and_images_included_in_r²SCAN_eV": -0.81, "reference_sites_in_r²SCAN": [{"neighbours": "6 O at 1.86 to 1.97 Å", "Bader_charge_e": 2.52}]}], "structure_in_r²SCAN": {"shape": "One O lies between the sites, with 4 Al at 1.88 to 1.92 Å and 4 O at 2.12 to 2.44 Å. One O lies between the sites, with 3 Al at 1.85 to 1.92 Å, 1 Ge at 1.98 Å and 3 O at 2.12 to 2.36 Å. One Ge lies 0.45 Å from a 6-fold site of Al, with 7 O at 1.98 to 2.54 Å. A 4-fold site of O is empty, 1.16 Å from the O, 1.02 Å from the O and 2.99 Å from the Ge.", "largest_force_eV_per_Å": 0.02, "triplet_above_the_closed_shell_at_this_structure_and_k_point_eV": 3.48, "nearest_and_most_shifted_atoms": {"columns": "atom, x, y and z (Å from the defect's middle), Bader charge (e), and initial-state shift (eV; Al 2p, Ge 2p and O 1s) from its own site in the perfect crystal, or for one of the defect's own atoms from its reference", "rows": ["O1 0.006 -0.867 -1.578 -1.66 -2.45", "O2 0.147 0.218 0.237 -1.59 -2.12", "Ge3 -0.494 0.960 1.958 +1.35 -4.06", "Al4 -0.545 -1.568 0.073 +2.53 -0.88", "Al5 -0.512 0.967 -1.331 +2.52 -0.76", "Al6 1.843 -0.265 0.782 +2.52 -1.13", "Al7 1.787 -0.385 -2.021 +2.51 -0.81", "Al8 -0.484 -1.552 -3.291 +2.52 -0.79", "O9 -1.538 -0.755 1.571 -1.61 -1.85", "O10 1.529 1.274 1.681 -1.61 -1.88", "O11 -1.658 2.680 1.463 -1.62 -1.57", "O12 1.307 -1.927 -2.964 -1.68 -1.39", "O13 -1.569 -0.104 -3.013 -1.67 -1.82", "O14 0.169 -0.345 3.843 -1.64 -1.65", "O15 0.872 1.078 -2.769 -1.69 -0.88", "O16 0.896 -1.701 1.563 -1.68 -1.08", "O17 -2.157 1.103 3.873 -1.65 -1.77", "O18 0.262 2.411 3.905 -1.65 -1.79"]}, "references": {"Ge_Al(+1)": "One Ge lies on a 6-fold site of Al, with 6 O at 1.85 to 1.96 Å."}, "primitive_cell_Å": ["-4.7596 0.0000 0.0000", "2.3798 -4.1219 0.0000", "-2.3798 1.3740 4.3321"], "supercell_matrix": [[-2, -3, -1], [0, 2, -1], [3, 0, -1]], "nearest_image_Å": 12.7}, "run_times": ["r²SCAN relaxation in VASP, with core levels and a triplet's single point, 2 runs (190 to 191 atoms): 645 to 1,007 s each on 16 vCPUs (AMD EPYC).", "r²SCAN relaxation of the perfect cell in VASP, with core levels (190 atoms): 185 s on 16 vCPUs (Intel Xeon).", "r²SCAN single point in VASP, and its Bader charges in critic2, 3 runs (190 to 191 atoms): 328 to 443 s each on 16 vCPUs (AMD EPYC, Intel Xeon).", "r²SCAN single points without a core hole and with each, in VASP, from a semilocal warm-up, 4 runs (190 to 191 atoms): 386 to 948 s each on 16 vCPUs (AMD EPYC).", "HSE06 single point without a core hole, in VASP, from a semilocal warm-up, 3 runs (190 to 191 atoms): 898 to 1,211 s each on 16 vCPUs (AMD EPYC).", "HSE06 single point with a core hole, in VASP, from a semilocal warm-up, 6 runs (190 to 191 atoms): 964 to 1,374 s each on 16 vCPUs (AMD EPYC, Intel Xeon).", "PBEsol single points without a core hole and with each, in VASP, from a semilocal warm-up, 4 runs (190 to 191 atoms): 163 to 413 s each on 16 vCPUs (AMD EPYC).", "PBEsol single point without a core hole, in VASP, from a semilocal warm-up (190 atoms): 137 s on 16 vCPUs (AMD EPYC)."]}